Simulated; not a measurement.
{"formula": "Mg5CuZn4", "space_group": "P4/mmm", "property": "orbital make-up of the electronic states", "method": {"name": "r²SCAN, with Löwdin's projections of the states", "program": "our DFT code", "known_error": "In our tests on 61 crystals, our DFT code and VASP agreed within 0.05 eV on a centre and 1 point on a share nine times in ten, but another choice of orbitals often changes a share by 10 to 60% of itself, and typically moves a centre by 0.1 eV, or by 0.3 for an early metal's d and 0.7 for a metal's p."}, "notes": ["Our DFT code projects the states on free atoms' orbitals, made orthogonal by Löwdin's method, and our own script averages over energy, so counts and shares are approximate.", "A shell's centre is the mean energy of the middle 80% of its filled states, over all its element's atoms, and its marks are the means around their 10% and 90% points. Its count includes its share of the bonds, so a formally empty shell has one too.", "In our tests against measurement (in arXiv:1505.05245 and arXiv:2007.11150), r²SCAN put the d states of Zn and Cd 1.6 to 3.2 eV too high.", "Energies are from the Fermi level, and states are counted down to −12 eV, or −17 for Zn 3d. A shell may have gaps between its marks, so its centre is a mean and needn't be a level. Weight in a distant band can pull a mark far out, and the centre too.", "Densities of states are of both spins, and are converged to about 5%, except beside narrow peaks and in dips. Those at the Fermi level are averaged over about 0.1 eV, so beside a steep edge they take in its tail."], "caution": "Some of these results are doubtful; see the notes after them.", "structure": {"cell": {"a": 3.215, "c": 16.33}, "sites": [["Mg", "1a", 0, 0, 0], ["Mg", "2g", 0, 0, 0.2048], ["Mg", "2g", 0, 0, 0.4082], ["Cu", "1d", 0.5, 0.5, 0.5], ["Zn", "2h", 0.5, 0.5, 0.1025], ["Zn", "2h", 0.5, 0.5, 0.3078]], "relaxed_in": "r²SCAN", "starting_structure": "a calculated one from the Alexandria database"}, "values": {"filled_shells": {"Cu 3d": {"electrons_per_atom": 9.9, "centre_eV": -3.31, "lower_mark_eV": -3.9, "upper_mark_eV": -2.7}, "Zn 3d": {"electrons_per_atom": 10.0, "centre_eV": -7.72, "lower_mark_eV": -7.9, "upper_mark_eV": -7.5}}, "states_at_the_fermi_level_per_eV_per_atom": 0.31, "mean_states_per_eV_per_atom_in_ranges_from_the_fermi_level": {"−1.5 to 0 eV": 0.29, "−0.3 to 0 eV": 0.3, "0 to 0.3 eV": 0.27, "0 to 1.5 eV": 0.3}, "shares_at_the_fermi_level_percent": {"Cu 3d": 2, "Zn 3d": 1, "the rest": 98}, "states_at_the_fermi_level_per_eV_per_atom_of_its_element": {"Cu 3d": 0.057, "Zn 3d": 0.005}}, "ground_state": {"method": "r²SCAN", "program": "our DFT code", "energy_above_hull_meV_per_atom": 73, "magnetic_order": "none"}, "notes_on_the_results": {"notes": ["Within 1.5 eV of the Fermi level the density of states, per eV and atom and averaged over about 0.1 eV, is highest (0.32) at the lower end of that range. Within 1.5 eV of the Fermi level it is lowest (0.27) at +0.10 eV.", "The rest of the states lies in shells that aren't named, such as most elements' outer s, or in no orbital, as between the atoms. At the Fermi level it is so large that the named shells are a poor description. Most metals' empty p shells aren't projected on, so their neighbours' counts and shares take in part of that weight."]}, "run_times": {"this_property": ["Our DFT code, r²SCAN single point with density of states (10 atoms, 363 k-points, 1,600-point k-mesh for the density of states): 13 s on 16 vCPUs (AMD EPYC)."]}}